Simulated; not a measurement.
{"formula": "TmScO2Se", "space_group": "P2_1/m", "property": "relaxed structure and formation energy", "method": {"name": "r²SCAN", "program": "our DFT code", "known_error": "On compounds of trivalent lanthanides with 4f in the core in our tests, it missed measured volumes by 1.5% and five formation enthalpies by 0.1 eV per atom on average. Its competing phases and elements may have used any of our builds. Put on one zero, their energies agreed within 0.13 meV per atom in nine of ten, but about one magnetic run in fifty ended in another state."}, "notes": ["A learned potential took the relaxation's first steps, and DFT finished it. No distortion of lower symmetry was looked for, except any that an order of spins or orbitals brings, so the crystal may be unstable against one.", "The hull is built from a list of measured and predicted phases of these elements, in the same method. Most of those were relaxed by a learned potential and then loosely by DFT, which in a few left the potential's cell as it was.", "A label such as O1 counts that element's sites, in the structure's order.", "Our list of phases has no other structure of this formula, so none was compared.", "Tm is calculated as trivalent, with its 4f electrons held in the core, so their moment and levels are left out. Its PAW file is pslibrary's, regenerated with an added f projector that was set by agreement with VASP.", "Holding 4f in the core leaves false steps in formation energy from one lanthanide to the next. In our tests against measurement, and relative to La₂O₃, the sesquioxides in plain r²SCAN are bound too weakly by 0.4 eV for each Pr, 0.25 for Nd and 0.1 for Sm, and too strongly by up to 0.1 for Tb to Er and 0.2 for Tm. Gd's and Lu's, with 4f in the valence, are 0.15 and 0.2 too weak on that scale. The steps are smaller in alloys. The energy above the hull mostly cancels these steps. A frozen 4f shell overstates the lanthanides' contraction. In our r²SCAN tests against measured cells, insulators' volumes were typically 2% too large with Pr or Nd and 1 to 2% too small with Dy to Tm, against 0.5% too large with Y, La or Lu. Tm's empty 4f level may really lie below the conduction band, and narrow the gap.", "The gap in r²SCAN is usually too narrow, unless a real 4f level lies inside it."], "values": {"formation_energy_eV_per_atom": -3.372, "energy_above_hull_meV_per_atom": 0, "band_gap_eV": 2.78, "gap_is_direct": false, "least_direct_gap_eV": 3.29, "density_g_per_cm3": 6.5, "volume_Å3_per_atom": 16.6, "magnetic_order_without_4f_moments": "none", "dimensions_of_bonding": 3, "is_polar": false, "nearest_neighbours_Å": {"Sc–O": 2.04, "Tm–O": 2.18, "Sc–Se": 2.75}, "neighbours": {"Tm": "4 O (2 at 2.18, 1 at 2.21 and 1 at 2.26 Å) and 3 Se (1 at 2.88 and 2 at 3.05 Å) [1 more Se at 3.83 Å]", "Sc": "4 O (1 at 2.04, 1 at 2.05 and 2 at 2.10 Å), 3 Se (1 at 2.75 and 2 at 3.27 Å) and 2 Sc at 3.25 Å", "O1": "3 Sc (1 at 2.05 and 2 at 2.10 Å) and 1 Tm at 2.26 Å", "O2": "1 Sc at 2.04 Å and 3 Tm (2 at 2.18 and 1 at 2.21 Å)", "Se": "3 Sc (1 at 2.75 and 2 at 3.27 Å) and 3 Tm (1 at 2.88 and 2 at 3.05 Å)"}, "shortest_distances_of_other_pairs_Å": {"Tm–Sc": 3.36, "Tm–Tm": 3.42}, "lowest_mixture_of_other_formulas": [{"formula": "Tm2O2Se", "space_group": "P6_3/mmc", "share_of_atoms": 0.5, "formation_energy_eV_per_atom": -3.5, "structure_is_by_analogy": true}, {"formula": "Sc2O3", "space_group": "Ia-3", "share_of_atoms": 0.333, "formation_energy_eV_per_atom": -3.857, "structure_is_from": "the Materials Project"}, {"formula": "Sc2Se3", "space_group": "Fddd", "share_of_atoms": 0.167, "formation_energy_eV_per_atom": -1.97, "structure_is_from": "the Materials Project"}], "energy_above_that_mixture_meV_per_atom": -8}, "structure": {"cell": {"a": 6.27, "b": 3.886, "c": 7.23, "beta": 109.51}, "sites": [["Tm", "2e", 0.1843, 0.25, 0.4306], ["Sc", "2e", 0.1609, 0.25, 0.9231], ["O", "2e", 0.9744, 0.25, 0.1089], ["O", "2e", 0.983, 0.25, 0.6294], ["Se", "2e", 0.5364, 0.25, 0.2563]], "relaxed_in": "r²SCAN", "before_relaxation": {"source": "a calculated one from the Alexandria database", "space_group": "P2_1/m", "cell": {"a": 6.323, "b": 3.919, "c": 7.283, "beta": 109.71}, "sites": [["Tm", "2e", 0.1852, 0.25, 0.4316], ["Sc", "2e", 0.1602, 0.25, 0.9236], ["O", "2e", 0.9742, 0.25, 0.1089], ["O", "2e", 0.9826, 0.25, 0.6291], ["Se", "2e", 0.5358, 0.25, 0.2558]]}}, "notes_on_the_results": {"notes": ["Through its 4 O and 3 Se, Tm shares a face with 1 Sc, edges with 6 Tm and 3 Sc, and corners with 6 Sc. Through its 4 O and 3 Se, Sc shares a face with 1 Tm, edges with 3 Tm and 6 Sc, and corners with 6 Tm.", "The formation energy is relative to hcp Tm (taken without spin, though weak 5d moments would lower that metal by about 25 meV per atom in r²SCAN with 4f frozen), hcp Sc (ferromagnetic in r²SCAN, unlike the real metal; the moments lower that metal by about 40 meV per Sc atom), O₂ molecules and trigonal Se.", "No moments survive from a start with parallel spins.", "The band gap is indirect, from Γ to a point near k = (0.5, 0.45, −0.5). The least direct gap lies at the zone-boundary point k = (0.5, 0, 0). Here k is in the reciprocal axes of the conventional cell."]}, "run_times": {"relaxation_and_ground_state": ["The learned potential PET-OMat, first guess at the structure, which DFT may not use (10 atoms): 7 s on 4 vCPUs (AMD EPYC).", "Our DFT code, r²SCAN single point, 2 runs (10 atoms): 11 s (54 k-points, spin-polarised) and 20 s (240 k-points) on 4 vCPUs (Intel Xeon).", "Our DFT code, r²SCAN relaxation (10 atoms, 54 k-points, 6 steps): 16 s on 4 vCPUs (Intel Xeon).", "Our DFT code, r²SCAN single point with band energies (10 atoms, 54 k-points, bands at 135 k-points): 8 s on 16 vCPUs (Intel Xeon).", "Our DFT code, r²SCAN single point with band energies, 3 runs (10 atoms, 54 k-points): from 9 s (bands at 11 k-points) to 11 s (bands at 30 k-points) on 4 vCPUs (Intel Xeon), summing to 30 s.", "Together these used 7.7 vCPU-minutes."]}}